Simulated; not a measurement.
{"formula": "Cd3AsIBr2", "space_group": "Pm", "property": "electric field gradients and quadrupole couplings", "method": {"name": "r²SCAN+rVV10", "program": "dft", "known_error": "In our tests on 74 crystals, 83 quadrupole couplings of various elements lay typically 10% from the measured ones, and within 25% four times in five, though small ones can be far off."}, "notes": ["The gradients are for atoms at rest. Vzz is the tensor's principal value of largest size. A coupling is the size of eQVzz/h, for the isotope's tabulated quadrupole moment Q (Stone, IAEA, INDC(NDS)-0833, 2021). A site's number counts its element's sites in the structure's order.", "Spin–orbit coupling is left out, which can move the gradients at and beside I. In our tests it moved some heavy elements' by next to nothing, and Bi's in Bi₂Se₃ by over half.", "The remaining notes are on the crystal's structure and ground state.", "The gap in r²SCAN+rVV10 is typically 20 to 30% too narrow, by our tests."], "caution": "The crystal's structure or ground state is in some doubt; see the notes after the results.", "values": {"sites": {"Cd1": {"Vzz_1e21_V_per_m2": -18.0, "asymmetry": 0.01}, "Cd2": {"Vzz_1e21_V_per_m2": -14.8, "asymmetry": 0.06}, "Cd3": {"Vzz_1e21_V_per_m2": -19.6, "asymmetry": 0.69}, "As": {"Vzz_1e21_V_per_m2": -2.99, "asymmetry": 0.44, "isotope": "75As", "quadrupole_coupling_size_MHz": 22.5, "highest_NQR_line_MHz": 11.6}, "I": {"Vzz_1e21_V_per_m2": -41.9, "asymmetry": 0.12, "isotope": "127I", "quadrupole_coupling_size_MHz": 697, "highest_NQR_line_MHz": 208}, "Br1": {"Vzz_1e21_V_per_m2": -18.2, "asymmetry": 0.26, "Vzz_axis": "at 77° to its shortest bond (to Cd)", "isotope": "79Br", "quadrupole_coupling_size_MHz": 136, "highest_NQR_line_MHz": 68.6}, "Br2": {"Vzz_1e21_V_per_m2": -20.4, "asymmetry": 0.29, "Vzz_axis": "at 83° to its shortest bond (to Cd)", "isotope": "79Br", "quadrupole_coupling_size_MHz": 152, "highest_NQR_line_MHz": 77.0}}}, "structure": {"cell": {"a": 7.165, "b": 4.534, "c": 7.121, "beta": 101}, "sites": [["Cd", "1a", 0, 0, 0], ["Cd", "1a", 0.5337, 0, 0.2027], ["Cd", "1b", 0.1478, 0.5, 0.4541], ["As", "1a", 0.2218, 0, 0.3243], ["I", "1a", 0.6185, 0, 0.8304], ["Br", "1b", 0.1384, 0.5, 0.8329], ["Br", "1b", 0.7367, 0.5, 0.3505]], "relaxed_in": "r²SCAN+rVV10", "starting_structure": "a calculated one, made by putting other elements into a structure from the Materials Project or the Crystallography Open Database and relaxing it with the learned potential PET-OMat"}, "ground_state": {"method": "r²SCAN+rVV10", "program": "dft", "energy_above_hull_meV_per_atom": 34, "magnetic_order": "none"}, "notes_on_the_results": {"notes": ["By Löwdin's projections, Br1's p orbital along the axis of Vzz holds 1.96 electrons, and the two across it 1.86 each on average; Br2's p orbital along the axis of Vzz holds 1.97 electrons, and the two across it 1.86 each on average. These counts move charge from anions to cations, so they compare only between sites with like neighbours, and to about 0.03 electron. In our tests an imbalance of under 0.2 electron followed the gradient poorly.", "The remaining notes are on the crystal's structure and ground state.", "The crystal's relaxation moved far from the starting structure."]}, "run_times": {"this_property": ["r²SCAN+rVV10 single point with electric field gradients (7 atoms, 168 k-points): 18 s on 4 vCPUs (AMD EPYC).", "r²SCAN+rVV10 single point (7 atoms, 168 k-points): 24 s on 4 vCPUs (AMD EPYC).", "Together these used 2.8 vCPU-minutes."]}}